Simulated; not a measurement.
{"formula": "CdVO3F", "space_group": "P2_1/m", "property": "relaxed structure and formation energy", "method": {"name": "r²SCAN", "program": "dft", "known_error": "On oxides and halides in our tests, it missed measured formation enthalpies by 0.07 eV per atom and volumes by 1% on average. Its competing phases and elements may have used any of our builds. Put on one zero, their energies agreed within 0.13 meV per atom in nine of ten, but about one magnetic run in fifty ended in another state."}, "notes": ["The hull is built from a list of measured and predicted phases of these elements, in the same method. Most of those were relaxed by a learned potential and then loosely by DFT, which in a few left the potential's cell as it was.", "In our tests the cohesive energies of 22 transition metals missed by 0.4 eV per atom on average, and a compound carries its elements' errors in proportion.", "A label such as O1 counts that element's sites, in the structure's order.", "The formation energy is relative to hcp Cd, bcc V, O₂ molecules and F₂ molecules.", "Our list of phases has no other structure of this formula, so none was compared.", "In our tests on thirteen oxides of pentavalent V, the gap in r²SCAN was from 13% narrower than the measured one to 30% wider, and more often wider."], "structure": {"cell": {"a": 6.509, "b": 3.5, "c": 7.017, "beta": 111.53}, "sites": [["Cd", "2e", 0.1483, 0.25, 0.2226], ["V", "2e", 0.3307, 0.25, 0.7986], ["O", "2e", 0.1059, 0.25, 0.8808], ["O", "2e", 0.2024, 0.25, 0.5526], ["O", "2e", 0.5844, 0.25, 0.1351], ["F", "2e", 0.6306, 0.25, 0.7417]], "relaxed_in": "r²SCAN", "before_relaxation": {"source": "a calculated one from the Open Quantum Materials Database", "space_group": "P-1", "cell": {"a": 3.563, "b": 6.416, "c": 6.885, "alpha": 65.66, "beta": 89.19, "gamma": 89.3}, "sites": [["Cd", "2i", 0.245, 0.3332, 0.2322], ["V", "2i", 0.2533, 0.1754, 0.8035], ["O", "2i", 0.2477, 0.9119, 0.132], ["O", "2i", 0.2498, 0.4024, 0.8862], ["O", "2i", 0.2566, 0.3307, 0.5444], ["F", "2i", 0.2553, 0.8958, 0.7133]]}}, "values": {"formation_energy_eV_per_atom": -2.329, "energy_above_hull_meV_per_atom": 22, "cohesive_energy_eV_per_atom": 4.85, "band_gap_eV": 2.89, "gap_is_direct": false, "least_direct_gap_eV": 2.97, "density_g_per_cm3": 5.14, "volume_Å3_per_atom": 12.39, "magnetic_order": "none", "dimensions_of_bonding": 3, "is_polar": false, "nearest_neighbours_Å": {"V–O": 1.62, "V–F": 2.13, "Cd–O": 2.21}, "neighbours": {"Cd": "4 O (1 at 2.21, 1 at 2.31 and 2 at 2.33 Å) and 2 F at 2.22 Å [CdO₄F₂ octahedron, angles 78 to 104°]", "V": "5 O (4 at 1.62 to 1.84 and 1 at 2.33 Å) and 1 F at 2.13 Å [VO₅F octahedron, uneven bonds, angles 73 to 105°]", "O1": "1 V at 1.76 Å and 3 Cd (1 at 2.31 and 2 at 2.33 Å)", "O2": "1 V at 1.62 Å and 1 Cd at 2.21 Å (V–O–Cd 160°)", "O3": "3 V (2 at 1.84 and 1 at 2.33 Å, the nearest two 143° apart)", "F": "1 V at 2.13 Å and 2 Cd at 2.22 Å"}, "shortest_distances_of_other_pairs_Å": {"V–V": 3.37, "Cd–Cd": 3.48, "Cd–V": 3.53}, "lowest_mixture_of_other_formulas": [{"formula": "CdV2O6", "space_group": "C2/m", "share_of_atoms": 0.75, "formation_energy_eV_per_atom": -2.302, "structure_is_from": "the Materials Project"}, {"formula": "CdF2", "space_group": "Fm-3m", "share_of_atoms": 0.25, "formation_energy_eV_per_atom": -2.495, "structure_is_from": "the Materials Project"}], "energy_above_that_mixture_meV_per_atom": 22}, "notes_on_the_results": {"notes": ["DFT reaches this structure both by itself and after a learned potential has taken the relaxation's first steps. No distortion of lower symmetry was looked for, except any that an order of spins or orbitals brings, so the crystal may be unstable against one.", "The crystal's relaxation began in space group P-1 with 12 atoms in the primitive cell, and ended within 0.03 Å of the higher symmetry of space group P2_1/m.", "Through its 4 O and 2 F, Cd shares edges with 4 Cd, and corners with 6 V. Through its 5 O and 1 F, V shares edges with 2 V, and corners with 6 Cd and 2 V (V–O–V 143°).", "No moments survive from a start with parallel spins.", "The band gap is indirect, from a point near k = (0.17, 0.36, 0.24) to the zone-boundary point k = (0.5, 0, −0.5). The least direct gap lies at a point near k = (0.39, 0, −0.6). Here k is in the reciprocal axes of the conventional cell."]}, "run_times": {"relaxation_and_ground_state": ["The learned potential PET-OMat, first guess at the structure, which DFT may not use (12 atoms): 11 s on 4 vCPUs (AMD EPYC).", "r²SCAN single point, 2 runs (12 atoms, spin-polarised): 24 s (60 k-points) and 27 s (72 k-points) on 4 vCPUs (Intel Xeon).", "r²SCAN relaxation, 3 runs (12 atoms): from 6 s (48 k-points, 7 steps) to 14 s (60 k-points, 9 steps) on 16 vCPUs, summing to 27 s.", "r²SCAN single point with band energies, 2 runs (12 atoms, 60 k-points): 10 s (bands at 120 k-points) and 15 s (bands at 216 k-points) on 16 vCPUs (Intel Xeon).", "r²SCAN single point with band energies (12 atoms, 60 k-points, bands at 45 k-points): 19 s on 4 vCPUs (Intel Xeon).", "Together these used 19 vCPU-minutes."]}}